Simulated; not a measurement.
{"formula": "Y2MoO6", "space_group": "C2/c", "property": "lattice thermal conductivity", "of": {"temperature_K": 300}, "method": {"name": "the phonons' Boltzmann equation with three-phonon, four-phonon and isotope scattering, and wave-like tunnelling between branches, on forces from r²SCAN", "program": "The DFT code, phono3py 4.13 and FourPhonon 1.3, with our own scripts for the force constants", "known_error": "In our test of r²SCAN near 300 K on 44 crystals that are bonded in three dimensions, it lay typically 13% above single crystals' measured values and 50% above polycrystals', and one in ten was off by a factor of 2."}, "notes": ["The conductivity is a mean over directions, for the perfect lattice as it is at 0 K, whether or not that survives to this temperature.", "The force constants were fitted to the forces in 70 randomly displaced supercells, with Born charges found by perturbation theory with r²SCAN.", "The strongest bonds set the cubic forces' share, which says little of a loosely held atom.", "The carriers' medians are weighted by the heat that each mode carries, and that of the free path needn't be the product of the other two. These medians follow whichever modes still carry the heat, so more scattering can raise them.", "Branches are counted from the lowest at each wavevector.", "The phonons' mesh has 126 wavevectors, and a listed mode's share of the heat is that of all its equivalent wavevectors together. The modes nearest Γ also stand for the longer waves that the mesh misses, so their shares, and those of the lowest frequencies, depend on the mesh.", "Tunnelling between branches is in the conductivity, and is left out of the shares of the heat and of the medians.", "The grains' walls are taken to scatter every phonon. The values by axis within one grain have the bulk crystal's tunnelling.", "An element's sites are numbered in the order in which the structure lists them.", "Wavevectors q are in the reciprocal axes of the conventional cell.", "The remaining notes are on the crystal's structure and ground state.", "The gap in r²SCAN is typically 20 to 30% too narrow, by our tests."], "structure": {"cell": {"a": 16.382, "b": 11.033, "c": 5.353, "beta": 108.42}, "sites": [["Y", "4e", 0, 0.1076, 0.25], ["Y", "4e", 0, 0.6359, 0.25], ["Y", "8f", 0.1679, 0.1162, 0.8788], ["Mo", "8f", 0.1544, 0.3594, 0.4398], ["O", "8f", 0.0722, 0.2356, 0.5835], ["O", "8f", 0.08, 0.4683, 0.4872], ["O", "8f", 0.0917, 0.0187, 0.0784], ["O", "8f", 0.1061, 0.2799, 0.1339], ["O", "8f", 0.2279, 0.2963, 0.7411], ["O", "8f", 0.2354, 0.448, 0.3642]], "relaxed_in": "r²SCAN", "starting_structure": "a measured one from the Crystallography Open Database"}, "values": {"conductivity_W_per_m_K": 3.0, "conductivity_by_axis_W_per_m_K": {"a": 2.8, "b": 2.5, "c": 3.5}, "principal_conductivities_W_per_m_K": [2.5, 2.8, 3.7], "isotopically_pure_conductivity_W_per_m_K": 3.0, "conductivity_in_100_nm_grains_W_per_m_K": 2.5, "conductivity_by_axis_within_one_100_nm_grain_W_per_m_K": {"a": 2.4, "b": 2.1, "c": 2.9}, "frequency_below_which_heat_is_carried_in_100_nm_grains_cm-1": {"50%": 72, "90%": 251}, "percent_of_heat_by_the_lowest_three_branches_in_100_nm_grains": 59, "lattice_thermal_diffusivity_mm2_per_s": 1.2, "isochoric_heat_capacity_MJ_per_m3_K": 2.48, "heat_carriers": {"median_free_path_nm": 20, "median_speed_km_per_s": 2.9, "median_lifetime_ps": 5.7, "percent_of_heat_capacity_that_carries_half_the_heat": 0.71}, "frequency_below_which_heat_is_carried_cm-1": {"50%": 62, "90%": 204}, "percent_of_heat_by_frequency_cm-1": {"0 to 50": 36, "50 to 100": 39, "100 to 150": 11, "150 to 200": 4, "200 to 250": 2, "250 to 300": 1, "300 to 350": 1, "over 350": 5}, "percent_of_heat_by_branch": {"1": 21, "2": 26, "3": 21, "4": 4, "5": 3, "6": 3, "7 to 108": 23}, "modes_that_carry_the_most_heat": [{"branch": 3, "at": "q = (0, 0, 1/7)", "equivalent_wavevectors": 2, "frequency_cm-1": 62, "speed_km_per_s": 6.2, "lifetime_ps": 11, "percent_of_heat": 4.5}, {"branch": 3, "at": "q = (0, 1/3, 0)", "equivalent_wavevectors": 2, "frequency_cm-1": 61, "speed_km_per_s": 5.7, "lifetime_ps": 9.4, "percent_of_heat": 4.2}, {"branch": 3, "at": "q = (1/3, 0, 0)", "equivalent_wavevectors": 2, "frequency_cm-1": 46, "speed_km_per_s": 6.3, "lifetime_ps": 12, "percent_of_heat": 3.7}, {"branch": 2, "at": "q = (1/3, 1/3, 0)", "equivalent_wavevectors": 4, "frequency_cm-1": 44, "speed_km_per_s": 3.4, "lifetime_ps": 14, "percent_of_heat": 3.3}, {"branch": 2, "at": "q = (0, 1/3, 1/7)", "equivalent_wavevectors": 4, "frequency_cm-1": 50, "speed_km_per_s": 3.3, "lifetime_ps": 12, "percent_of_heat": 2.6}, {"branch": 2, "at": "q = (1/3, 0, −1/7)", "equivalent_wavevectors": 2, "frequency_cm-1": 33, "speed_km_per_s": 3.4, "lifetime_ps": 18, "percent_of_heat": 2.2}, {"branch": 2, "at": "q = (0, 0, 1/7)", "equivalent_wavevectors": 2, "frequency_cm-1": 33, "speed_km_per_s": 3.5, "lifetime_ps": 16, "percent_of_heat": 2.2}, {"branch": 2, "at": "q = (1/3, 0, 0)", "equivalent_wavevectors": 2, "frequency_cm-1": 24, "speed_km_per_s": 3.3, "lifetime_ps": 25, "percent_of_heat": 2.1}], "heat_capacity_weighted_anharmonic_linewidth_percent_of_frequency": 2.4, "cubic_forces_at_classical_thermal_displacements_percent_of_harmonic": 14, "four_phonon_percent_of_heat_carrying_phonons_scattering": 5, "tunnelling_percent_of_conductivity": 21}, "ground_state": {"method": "r²SCAN", "program": "dft", "energy_above_hull_meV_per_atom": 0, "magnetic_order": "none"}, "notes_on_the_results": {"notes": ["The direction of the lowest principal value lies along b.", "The conductivity would be 5% higher without four-phonon scattering, and unchanged in the relaxation-time approximation.", "Our own correction for the longest sound waves, which phono3py's mesh samples poorly, gives 14% of the conductivity.", "Tunnelling isn't calculated again for the mean values without four-phonon scattering, with one isotope of each element and in grains, but is held at 0.63 W/(m K).", "By the fitted force constants, the lowest optical mode at Γ is 93 cm⁻¹, with 45% of its kinetic energy on Y (17% on Y3 and 16% on Y1), 32% on Mo and 23% on O; and the lowest mode of the waves that double the cell, at q = (1/2, 1/2, 0), is 51 cm⁻¹, moving the atoms mostly along c, with 36% of its kinetic energy on Mo, 33% on Y (18% on Y2 and 13% on Y3) and 31% on O.", "A separate calculation of its harmonic spectrum, by frozen waves, found no imaginary mode at its own wavevectors."]}, "run_times": {"this_property": ["Drawing of randomly displaced supercells: 5 s on 4 vCPUs (AMD EPYC).", "r²SCAN single point, 74 runs: from 9 s (108 atoms, 2 k-points) to 83 s (180 atoms, 6 k-points) on 16 vCPUs (AMD EPYC), summing to 35 min.", "r²SCAN DFPT permittivity and Born charges with their ground state (36 atoms, 36 k-points, further k-points of its own for the field's response): 46 s on 16 vCPUs (AMD EPYC).", "phono3py and FourPhonon, phonon Boltzmann transport with three-phonon scattering and randomly sampled four-phonon processes, after a fit of force constants to given forces (36 atoms, 126 three-phonon q-points): 11 min on 16 vCPUs (Intel Xeon).", "Together these used 13 vCPU-hours."]}}